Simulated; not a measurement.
{"material": "Al(111) on MgO(001) (rock salt structure)", "family": "metal films on oxides and halides", "design": {"metal": "Al(111)", "substrate": "MgO(001)"}, "interface": "Al(111) on MgO(001) (rock salt structure)", "metal_structure": "fcc", "model": "A clean film on a clean face, at 0 K. It is strained to a common cell with at least six of its atoms to a layer, and never to a smaller one or a multiple of that, even where the two lattices match, so it usually meets the face at many different sites. The work of adhesion is the work to part them, or twice the metal's surface energy if that is less. The contact angle follows from it by the Young–Dupré equation.", "method": "r²SCAN+rVV10 with PAW at 450 eV, in the DFT code. The learned potential PET-MAD searched for the face's reconstruction and the film's placing, and DFT relaxed the lowest that it found, with the ceramic's lower half held and the film's outer layers rigid. There is no dipole correction. Each material's crystal and surface energy, and an insulator's band edges, were calculated once beforehand, and aren't among this design's timed runs.", "check_against_measurements": {"summary": "The work of adhesion was compared with published wetting, mostly read at second hand (Harding 1970, Ogino 1973, Li 1992, Gladkikh 2015, and others). Nearly all is of liquid drops, whose works were divided by 0.78, the median ratio of the liquids' measured tensions to the calculated surface energies. On 46 pairs, changes were 0.73 J/m² off, against 0.84 for predicting none, but changes of substrate alone were no better than predicting none, and Fe, Co and Ni on silica came out about 1 J/m² too low. So the least change is supported only for a change of metal. A single contact angle, fitted to all pairs, does better, at 0.60. Pairs that reacted in the laboratory were left out, though some are allowed here, such as Ti on MgO. The angle was not scored, and the height and the barrier are unchecked. Three pairs that were found later, on Y₂O₃ and BaTiO₃, were missed by 0.4 to 0.6 J/m², and leave those figures nearly as they are. Only 16 of the listed crystals were compared, so the rest are unchecked, as are films of Sb, Bi and compounds.", "properties": {"work of adhesion": {"bar": "missed, with an error in a change of 0.73 J/m² where at most 0.45 was allowed, and 73% of signs right where 80% were needed", "least_change_taken_as_resolved": "0.8 J/m²"}}, "failed": {"a work of adhesion's change between two substrates": "an error in a change of 0.68 J/m², against a bar of 0.45 and 0.60 for predicting no change"}}, "work_of_adhesion_J_per_m2": 0.56, "work_to_part_J_per_m2": 0.56, "work_to_part_before_sides_relax_J_per_m2": 1.12, "work_to_part_by_PET_MAD_J_per_m2": 0.33, "contact_angle_degrees": 117, "metal_surface_energy_J_per_m2": 1.03, "ceramic_surface_energy_mean_of_both_faces_J_per_m2": 1.26, "first_layer_above_highest_ceramic_atom_angstrom": 2.61, "first_layer_to_nearest_ceramic_atom": {"Al–O": {"least_angstrom": 1.92, "mean_angstrom": 3.14}, "Al–Mg": {"least_angstrom": 2.94, "mean_angstrom": 3.21}}, "in_the_top_angstrom_of_a_cell_of_the_bare_face": "1 O and 1 Mg", "area_angstrom2": 96.8, "film_principal_strains": [0.0516, -0.0459], "angle_as_laid_between_film_shortest_in_plane_bond_and_face_shortest_repeat_degrees": 13.0, "k_mesh": [3, 3, 1], "electron_barrier_with_HSE06_edges_eV": 2.64, "ceramic_HSE06_gap_on_its_mesh_eV": 6.61, "barrier_range_over_the_middle_atoms_eV": 0.6, "barrier_definition": "The bulk's HSE06 conduction edge, lined up on the electrostatic potential at the slab's middle atoms, less the slab's r²SCAN+rVV10 Fermi level. The range is the span of those atoms' line-ups. That span is between single sites of a thin, relaxed slab, and isn't the mean's error. In 173 test designs the innermost atoms alone moved the mean by at most about 0.25 eV.", "bulk_HSE06_and_r2SCAN_edges_seconds_on_16_CPUs": 3, "structure_relaxed_by_PET_MAD": {"cell_angstrom": [[2.966, 8.899, 0.0], [-8.899, 5.933, 0.0], [0.0, 0.0, 27.367]], "elements": ["O", "O", "O", "O", "O", "O", "O", "O", "O", "O", "O", "Mg", "Mg", "Mg", "Mg", "Mg", "Mg", "Mg", "Mg", "Mg", "Mg", "Mg", "O", "O", "O", "O", "O", "O", "O", "O", "O", "O", "O", "Mg", "Mg", "Mg", "Mg", "Mg", "Mg", "Mg", "Mg", "Mg", "Mg", "Mg", "O", "O", "O", "O", "O", "O", "O", "O", "O", "O", "O", "Mg", "Mg", "Mg", "Mg", "Mg", "Mg", "Mg", "Mg", "Mg", "Mg", "Mg", "O", "O", "O", "O", "O", "O", "O", "O", "O", "O", "O", "Mg", "Mg", "Mg", "Mg", "Mg", "Mg", "Mg", "Mg", "Mg", "Mg", "Mg", "Al", "Al", "Al", "Al", "Al", "Al", "Al", "Al", "Al", "Al", "Al", "Al", "Al", "Al", "Al", "Al", "Al", "Al", "Al", "Al", "Al", "Al", "Al", "Al", "Al", "Al", "Al", "Al", "Al", "Al", "Al", "Al", "Al", "Al", "Al", "Al", "Al", "Al", "Al", "Al", "Al", "Al", "Al", "Al", "Al", "Al", "Al", "Al", "Al", "Al", "Al", "Al", "Al", "Al", "Al", "Al"], "positions_angstrom": [[-4.45, 7.416, 5.5], [-4.45, 10.383, 5.5], [-4.45, 13.349, 5.5], [-1.483, 4.45, 5.5], [-1.483, 7.416, 5.5], [-1.483, 10.383, 5.5], [-4.45, 4.45, 5.5], [-7.416, 7.416, 5.5], [1.483, 4.45, 5.5], [1.483, 7.416, 5.5], [-1.483, 1.483, 5.5], [-5.933, 5.933, 5.54], [-5.933, 8.899, 5.54], [-5.933, 11.866, 5.54], [-2.966, 2.966, 5.54], [-2.966, 5.933, 5.54], [-2.966, 8.899, 5.54], [-2.966, 11.866, 5.54], [0.0, -0.0, 5.54], [-0.0, 2.966, 5.54], [0.0, 5.933, 5.54], [0.0, 8.899, 5.54], [-5.933, 5.933, 7.622], [-5.933, 8.899, 7.622], [-5.933, 11.866, 7.622], [-2.966, 2.966, 7.622], [-2.966, 5.933, 7.622], [-2.966, 8.899, 7.622], [-2.966, 11.866, 7.622], [0.0, 0.0, 7.622], [0.0, 2.966, 7.622], [0.0, 5.933, 7.622], [0.0, 8.899, 7.622], [-4.45, 7.416, 7.622], [-4.45, 10.383, 7.622], [-4.45, 13.349, 7.622], [-1.483, 4.45, 7.622], [-1.483, 7.416, 7.622], [-1.483, 10.383, 7.622], [-4.45, 4.45, 7.622], [-7.416, 7.416, 7.622], [1.483, 4.45, 7.622], [1.483, 7.416, 7.622], [-1.483, 1.483, 7.622], [-4.455, 7.413, 9.784], [-4.466, 10.354, 9.74], [-4.432, 13.348, 9.705], [-1.52, 4.452, 9.771], [-1.515, 7.396, 9.74], [-1.466, 10.404, 9.742], [-4.403, 4.454, 9.788], [-7.388, 7.436, 9.736], [1.496, 4.434, 9.726], [1.48, 7.419, 9.697], [-1.492, 1.503, 9.729], [-5.938, 5.939, 9.745], [-5.936, 8.903, 9.674], [-5.932, 11.873, 9.721], [-2.96, 2.96, 9.695], [-2.968, 5.936, 9.695], [-2.97, 8.895, 9.744], [-2.967, 11.865, 9.729], [0.006, -0.012, 9.714], [0.012, 2.959, 9.727], [0.002, 5.949, 9.718], [0.004, 8.898, 9.726], [-5.937, 5.96, 11.812], [-5.963, 8.962, 12.184], [-5.932, 11.869, 11.772], [-2.909, 2.934, 12.138], [-2.972, 5.892, 12.18], [-2.982, 8.883, 11.804], [-2.955, 11.865, 11.787], [0.008, -0.024, 11.771], [0.023, 2.956, 11.77], [-0.005, 5.953, 11.765], [0.011, 8.908, 11.777], [-4.461, 7.434, 11.954], [-4.412, 10.442, 11.884], [-4.468, 13.34, 11.866], [-1.368, 4.439, 11.877], [-1.428, 7.466, 11.904], [-1.514, 10.33, 11.893], [-4.553, 4.445, 11.917], [-7.464, 7.37, 11.896], [1.444, 4.526, 11.848], [1.493, 7.417, 11.867], [-1.422, 1.41, 11.852], [-7.08, 11.901, 14.957], [-7.684, 15.069, 14.956], [-10.448, 16.009, 15.058], [-4.346, 11.045, 15.034], [-5.441, 16.664, 14.976], [-8.709, 17.763, 14.041], [-11.104, 18.77, 14.987], [-5.032, 13.803, 15.054], [-6.476, 19.278, 14.95], [-8.892, 20.601, 14.1], [-2.81, 15.461, 14.936], [-9.742, 13.221, 15.01], [-9.507, 23.124, 14.992], [-3.113, 18.015, 14.088], [-5.956, 10.917, 17.275], [-6.635, 13.69, 17.273], [-9.32, 14.763, 17.27], [-12.11, 15.815, 17.296], [-4.477, 15.39, 17.274], [-7.226, 16.49, 17.264], [-9.968, 17.527, 17.257], [-3.836, 12.646, 17.303], [-5.086, 18.154, 17.236], [-7.901, 19.209, 17.273], [-10.588, 20.276, 17.251], [-5.75, 20.865, 17.239], [-8.48, 21.946, 17.268], [-2.37, 17.092, 17.203], [-4.844, 9.724, 19.563], [-5.48, 12.479, 19.563], [-8.234, 13.538, 19.563], [-10.989, 14.598, 19.563], [-3.361, 14.174, 19.563], [-6.116, 15.233, 19.563], [-8.87, 16.293, 19.563], [-11.625, 17.352, 19.563], [-3.997, 16.928, 19.563], [-6.751, 17.988, 19.563], [-9.506, 19.047, 19.563], [-4.632, 19.683, 19.563], [-7.387, 20.742, 19.563], [-10.141, 21.802, 19.563], [-7.104, 12.267, 21.867], [-7.74, 15.021, 21.867], [-10.495, 16.081, 21.867], [-4.35, 11.207, 21.867], [-5.621, 16.716, 21.867], [-8.376, 17.776, 21.867], [-11.13, 18.835, 21.867], [-4.986, 13.962, 21.867], [-6.257, 19.471, 21.867], [-9.011, 20.53, 21.867], [-2.866, 15.657, 21.867], [-9.859, 13.326, 21.867], [-9.647, 23.285, 21.867], [-3.502, 18.412, 21.867]]}, "structure_relaxed_by_DFT": {"cell_angstrom": [[2.966, 8.899, 0.0], [-8.899, 5.933, 0.0], [0.0, 0.0, 27.367]], "elements": ["O", "O", "O", "O", "O", "O", "O", "O", "O", "O", "O", "Mg", "Mg", "Mg", "Mg", "Mg", "Mg", "Mg", "Mg", "Mg", "Mg", "Mg", "O", "O", "O", "O", "O", "O", "O", "O", "O", "O", "O", "Mg", "Mg", "Mg", "Mg", "Mg", "Mg", "Mg", "Mg", "Mg", "Mg", "Mg", "O", "O", "O", "O", "O", "O", "O", "O", "O", "O", "O", "Mg", "Mg", "Mg", "Mg", "Mg", "Mg", "Mg", "Mg", "Mg", "Mg", "Mg", "O", "O", "O", "O", "O", "O", "O", "O", "O", "O", "O", "Mg", "Mg", "Mg", "Mg", "Mg", "Mg", "Mg", "Mg", "Mg", "Mg", "Mg", "Al", "Al", "Al", "Al", "Al", "Al", "Al", "Al", "Al", "Al", "Al", "Al", "Al", "Al", "Al", "Al", "Al", "Al", "Al", "Al", "Al", "Al", "Al", "Al", "Al", "Al", "Al", "Al", "Al", "Al", "Al", "Al", "Al", "Al", "Al", "Al", "Al", "Al", "Al", "Al", "Al", "Al", "Al", "Al", "Al", "Al", "Al", "Al", "Al", "Al", "Al", "Al", "Al", "Al", "Al", "Al"], "positions_angstrom": [[-4.45, 7.416, 5.5], [-4.45, 10.383, 5.5], [-4.45, 13.349, 5.5], [-1.483, 4.45, 5.5], [-1.483, 7.416, 5.5], [-1.483, 10.383, 5.5], [-4.45, 4.45, 5.5], [-7.416, 7.416, 5.5], [1.483, 4.45, 5.5], [1.483, 7.416, 5.5], [-1.483, 1.483, 5.5], [-5.933, 5.933, 5.54], [-5.933, 8.899, 5.54], [-5.933, 11.866, 5.54], [-2.966, 2.966, 5.54], [-2.966, 5.933, 5.54], [-2.966, 8.899, 5.54], [-2.966, 11.866, 5.54], [0.0, -0.0, 5.54], [0.0, 2.966, 5.54], [0.0, 5.933, 5.54], [0.0, 8.899, 5.54], [-5.933, 5.933, 7.622], [-5.933, 8.899, 7.622], [-5.933, 11.866, 7.622], [-2.966, 2.966, 7.622], [-2.966, 5.933, 7.622], [-2.966, 8.899, 7.622], [-2.966, 11.866, 7.622], [0.0, 0.0, 7.622], [0.0, 2.966, 7.622], [0.0, 5.933, 7.622], [0.0, 8.899, 7.622], [-4.45, 7.416, 7.622], [-4.45, 10.383, 7.622], [-4.45, 13.349, 7.622], [-1.483, 4.45, 7.622], [-1.483, 7.416, 7.622], [-1.483, 10.383, 7.622], [-4.45, 4.45, 7.622], [-7.416, 7.416, 7.622], [1.483, 4.45, 7.622], [1.483, 7.416, 7.622], [-1.483, 1.483, 7.622], [-4.455, 7.411, 9.778], [-4.467, 10.353, 9.737], [-4.432, 13.346, 9.702], [-1.521, 4.45, 9.764], [-1.517, 7.394, 9.736], [-1.467, 10.401, 9.739], [-4.403, 4.452, 9.781], [-7.388, 7.436, 9.731], [1.494, 4.434, 9.722], [1.48, 7.418, 9.693], [-1.492, 1.503, 9.721], [-5.94, 5.936, 9.74], [-5.938, 8.905, 9.675], [-5.932, 11.872, 9.717], [-2.96, 2.956, 9.695], [-2.968, 5.934, 9.695], [-2.97, 8.895, 9.741], [-2.968, 11.861, 9.726], [0.006, -0.015, 9.708], [0.011, 2.959, 9.723], [0.002, 5.949, 9.714], [0.003, 8.897, 9.721], [-5.936, 5.96, 11.796], [-5.972, 8.958, 12.179], [-5.934, 11.866, 11.761], [-2.9, 2.929, 12.134], [-2.978, 5.877, 12.175], [-2.988, 8.874, 11.795], [-2.952, 11.86, 11.778], [0.008, -0.025, 11.758], [0.022, 2.955, 11.76], [-0.011, 5.954, 11.754], [0.01, 8.908, 11.765], [-4.462, 7.43, 11.914], [-4.414, 10.442, 11.862], [-4.471, 13.343, 11.839], [-1.372, 4.439, 11.851], [-1.429, 7.459, 11.877], [-1.515, 10.324, 11.874], [-4.553, 4.438, 11.884], [-7.465, 7.37, 11.863], [1.442, 4.526, 11.823], [1.491, 7.416, 11.835], [-1.423, 1.408, 11.821], [-7.08, 11.959, 14.932], [-7.693, 14.952, 14.944], [-10.431, 15.983, 15.05], [-4.332, 11.035, 15.027], [-5.487, 16.621, 14.955], [-8.669, 17.748, 14.043], [-11.083, 18.757, 14.98], [-4.992, 13.793, 15.036], [-6.418, 19.263, 14.941], [-8.937, 20.563, 14.101], [-2.818, 15.468, 14.933], [-9.8, 13.181, 15.022], [-9.528, 23.127, 14.966], [-3.152, 18.033, 14.086], [-5.973, 10.943, 17.256], [-6.636, 13.709, 17.26], [-9.319, 14.76, 17.26], [-12.114, 15.82, 17.277], [-4.485, 15.402, 17.262], [-7.25, 16.525, 17.211], [-9.965, 17.538, 17.234], [-3.837, 12.654, 17.28], [-5.099, 18.165, 17.201], [-7.93, 19.24, 17.221], [-10.593, 20.306, 17.217], [-5.751, 20.862, 17.233], [-8.5, 21.957, 17.251], [-2.406, 17.139, 17.155], [-4.845, 9.728, 19.543], [-5.481, 12.483, 19.543], [-8.236, 13.542, 19.543], [-10.99, 14.602, 19.543], [-3.362, 14.178, 19.543], [-6.117, 15.238, 19.543], [-8.871, 16.297, 19.543], [-11.626, 17.356, 19.543], [-3.998, 16.933, 19.543], [-6.752, 17.992, 19.543], [-9.507, 19.052, 19.543], [-4.634, 19.687, 19.543], [-7.388, 20.747, 19.543], [-10.143, 21.806, 19.543], [-7.106, 12.271, 21.846], [-7.741, 15.026, 21.846], [-10.496, 16.085, 21.846], [-4.351, 11.212, 21.846], [-5.622, 16.721, 21.846], [-8.377, 17.78, 21.846], [-11.132, 18.84, 21.846], [-4.987, 13.966, 21.846], [-6.258, 19.475, 21.846], [-9.013, 20.535, 21.846], [-2.868, 15.661, 21.846], [-9.86, 13.331, 21.846], [-9.648, 23.289, 21.846], [-3.503, 18.416, 21.846]]}, "notes_on_the_results": {"warnings": ["The ceramic's highest atom, from which the height is taken, is one O that stands 0.33 Å higher than the top of the bare face. It needn't have risen alone."]}, "run_times": ["search of a film's placings with PET-MAD (144 atoms): 91 s on 16 vCPUs (AMD EPYC).", "r²SCAN+rVV10 relaxation of a slab, 5 runs (56 to 144 atoms): 46 to 488 s each on 16 vCPUs (AMD EPYC, Intel Xeon).", "r²SCAN+rVV10 levels of a slab (144 atoms): 97 s on 16 vCPUs (AMD EPYC)."]}